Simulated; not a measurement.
{"formula": "U(P2S6)2", "space_group": "I4_1/a", "property": "relaxed structure and formation energy", "method": {"name": "r²SCAN+rVV10", "program": "dft", "known_error": "On compounds of Pa to Cm in our tests, with or without rVV10, it missed over 50 measured formation enthalpies by 0.07 to 0.08 eV per atom and 147 volumes by 2.2% on average."}, "notes": ["A learned potential took the relaxation's first steps, and DFT finished it. No distortion of lower symmetry was looked for, except any that an order of spins or orbitals brings, so the crystal may be unstable against one.", "The values with spin–orbit coupling rest on a further run, with no atom moved and the spins started along c. All the others leave it out. With Pa to Cm we haven't tested the coupling's effect on the formation energy against measurement, and it can differ much between functionals and between programs.", "The hull is built from a list of measured and predicted phases of these elements, in the same method. Most of those were relaxed by a learned potential and then loosely by DFT, which in a few left the potential's cell as it was.", "In our tests the cohesive energies of Th to Cm missed by up to 1 eV per atom.", "A label such as S1 counts that element's sites, in the structure's order.", "Our list of phases has no other structure of this formula, so none was compared.", "A partly filled 5f shell has several states in r²SCAN, and a calculation can end in one that is up to 0.1 eV per atom above the lowest, with another gap and another ranking of the magnetic orders.", "The moments on uranium are the spins alone, without the orbital moment, which opposes the spin and is usually as large or larger. The real moments on uranium, and their order, may be quite different, or they may vanish.", "Uranium has no stable isotope, so this crystal is radioactive.", "With spin–orbit coupling a gap in r²SCAN+rVV10 is usually too narrow, so it needn't be nearer the real one than the gap without.", "r²SCAN+rVV10 can choose the wrong magnetic order, or give one to a crystal that really has none."], "caution": "Some of these results are doubtful; see the notes after them.", "structure": {"origin_choice": 2, "cell": {"a": 12.915, "c": 9.859}, "sites": [["U", "4a", 0, 0.25, 0.125], ["P", "16f", 0.0054, 0.0661, 0.3805], ["S", "16f", 0.0654, 0.4175, 0.5741], ["S", "16f", 0.082, 0.3687, 0.9029], ["S", "16f", 0.0955, 0.4305, 0.2272]], "relaxed_in": "r²SCAN+rVV10", "before_relaxation": {"source": "a calculated one from the Materials Project", "space_group": "I4_1/a", "origin_choice": 2, "cell": {"a": 13.274, "c": 9.897}, "sites": [["U", "4a", 0, 0.25, 0.125], ["P", "16f", 0.0065, 0.0662, 0.3803], ["S", "16f", 0.0645, 0.4196, 0.5742], ["S", "16f", 0.0827, 0.3658, 0.9049], ["S", "16f", 0.0914, 0.4281, 0.2254]]}}, "values": {"formation_energy_eV_per_atom": -0.537, "energy_above_hull_meV_per_atom": 0, "cohesive_energy_eV_per_atom": 3.9, "band_gap_eV": 0.83, "gap_is_direct": false, "least_direct_gap_eV": 0.84, "density_g_per_cm3": 3.02, "volume_Å3_per_atom": 24.19, "magnetic_order": "ferromagnetic", "kind_of_order_is_decided_in_this_method": false, "net_moment_μB_per_formula_unit": 2.0, "formation_energy_with_spin_orbit_eV_per_atom": -0.535, "band_gap_with_spin_orbit_eV": 0.64, "dimensions_of_bonding": 3, "is_polar": false, "nearest_neighbours_Å": {"P–S": 1.99, "U–S": 2.82}, "neighbours": {"U": "8 S (4 at 2.82 and 4 at 2.87 Å) [US₈ triangular dodecahedron]", "P": "4 S at 1.99 to 2.13 Å", "S1": "2 P at 2.12 and 2.13 Å (87° apart)", "S2": "1 P at 1.99 Å and 1 U at 2.87 Å", "S3": "1 P at 2.00 Å and 1 U at 2.82 Å"}, "lowest_mixture_of_other_formulas": [{"formula": "UP2S7", "space_group": "Fddd", "share_of_atoms": 0.588, "formation_energy_eV_per_atom": -0.747, "structure_is_from": "the Materials Project"}, {"formula": "P4S10", "space_group": "P-1", "share_of_atoms": 0.412, "formation_energy_eV_per_atom": -0.209, "structure_is_from": "the Materials Project"}], "energy_above_that_mixture_meV_per_atom": -11}, "notes_on_the_results": {"notes": ["The lowest orders that were compared lie within 1 meV per magnetic atom of each other, so in this method the crystal would order only below about 10 K, if at all, unless other pairs of spins couple more strongly.", "Through its 8 S, U shares edges with 4 P. Through its 4 S, P shares edges with 1 U and 1 P.", "The formation energy is relative to α-U, black P (measured enthalpies usually start from red P or else from white P, which lies higher) and orthorhombic S₈.", "The relaxed crystal is itself among the listed phases, one from the Materials Project, and the Materials Project or the COD lists a sample in its space group.", "The magnetic order is undecided, since the lowest states are too close to rank with confidence.", "A distortion to a lower symmetry strains the crystal by up to 0.3% and shifts atoms by up to 0.02 Å, which is averaged out in the structure that is given. Before that averaging, U has 8 S at 2.81 to 2.89 Å.", "The band gap is indirect, from a point near k = (0, 0, 0.61) to the zone-boundary point k = (1, 0, 0). At their nearest, the two edges' k-points lie 0.25 Å⁻¹ apart. Both edges of the gap belong to the majority spin. The least direct gap within one spin lies at a point near k = (1, 0, 0.19). r²SCAN puts the filled 5f levels of uranium too high and the empty ones too low, so the real gap may be much wider than r²SCAN's. Here k is in the reciprocal axes of the conventional cell."]}, "run_times": {"relaxation_and_ground_state": ["The learned potential PET-OMat, first guess at the structure, which DFT may not use (34 atoms): 13 s on 4 vCPUs (AMD EPYC).", "r²SCAN+rVV10 single point, 22 runs: from 22 s (34 atoms, 4×4×4 k-mesh, light settings) to 8.0 min (68 atoms, 32 k-points, spin-polarised, light settings) on 16 vCPUs, summing to 58 min.", "r²SCAN+rVV10 relaxation, 3 runs (spin-polarised): from 7.2 min (34 atoms, 45 k-points, 7 steps) to 17 min (68 atoms, 3×3×3 k-mesh, 6 steps) on 16 vCPUs (AMD EPYC), summing to 39 min.", "r²SCAN+rVV10 single point with band energies, 3 runs (34 atoms, spin-polarised): from 2.0 min (18 k-points, bands at 18 k-points) to 3.9 min (45 k-points, bands at 82 k-points) on 16 vCPUs (AMD EPYC), summing to 8.0 min.", "r²SCAN+rVV10+SOC single point with band energies, 2 runs (34 atoms, 18 k-points): 17 min (bands at 18 k-points) and 60 min (with a search for the band edges over many further k-points) on 16 vCPUs (AMD EPYC).", "Together these used 48 vCPU-hours."]}}